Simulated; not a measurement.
{"formula": "Pu(HPO3)2", "space_group": "P-3m1", "property": "vacancy", "of": {"defect": "H vacancy", "charge": 0}, "method": {"name": "r²SCAN+rVV10 supercell, relaxed in a fixed cell", "program": "dft", "known_error": "In 25 pure metals the vacancy's energy was 0.3 eV from the measured one on average and up to 1.1 eV off, and five vacancies other than O's in compounds with a gap were 0.2 to 1.1 eV too low; no alloy or metallic compound was checked, and of magnetic compounds only two oxides, whose O vacancies were 0.3 and 0.9 eV too high."}, "notes": ["It is in an antiferromagnetic supercell of 66 atoms that repeats every 10.0 Å.", "In the compound the chemical potential of H is at most its element's, and wherever it is lower, the vacancy costs less by as much.", "Only the neutral defect was calculated, though in a crystal with a gap a charged one may cost less.", "The values leave out spin–orbit coupling.", "The remaining notes are on the crystal's structure and ground state.", "A partly filled 5f shell has several states in r²SCAN, and a calculation can end in one that is up to 0.1 eV per atom above the lowest, with another gap and another ranking of the magnetic orders.", "r²SCAN puts the filled 5f levels of plutonium too high and the empty ones too low, so the real gap may be much wider than r²SCAN's, as it was by 1.5 to 2 eV in our tests of three dioxides.", "With spin–orbit coupling a gap in r²SCAN+rVV10 is usually too narrow, so it needn't be nearer the real one than the gap without.", "r²SCAN+rVV10 can choose the wrong magnetic order, or give one to a crystal that really has none."], "caution": "Some of these results are doubtful; see the notes after them.", "structure": {"cell": {"a": 5.716, "c": 5.206}, "sites": [["Pu", "1a", 0, 0, 0], ["H", "2d", "1/3", "2/3", 0.5894], ["P", "2d", "1/3", "2/3", 0.321], ["O", "6i", 0.1859, 0.8141, 0.2368]], "relaxed_in": "r²SCAN+rVV10", "starting_structure": "a calculated one, made by putting other elements into a structure from the Materials Project or the Crystallography Open Database and relaxing it with the learned potential PET-OMat"}, "values": {"formation_energy_with_its_atom_put_in_its_element_eV": 1.7, "the_same_with_no_atom_moved_eV": 1.79, "element_as": "H₂ molecules", "change_of_net_moment_muB": 1.0}, "ground_state": {"method": "r²SCAN+rVV10", "program": "dft", "energy_above_hull_meV_per_atom": 88, "magnetic_order": "antiferromagnetic", "kind_of_order_is_decided_in_this_method": false}, "notes_on_the_results": {"notes": ["Relaxing moves the nearest atom, P, by 0.03 Å outwards.", "The crystal's gap in r²SCAN+rVV10 is 1.60 eV, and the vacancy leaves 1.0 electrons in it, about 1.0 eV above the valence band.", "The vacancy is set against the supercell relaxed without it, which lies 0.02 eV above the undistorted crystal. A learned potential (PET-OMat) finds the crystal itself ready to distort, which may be its own error, so DFT started from the undistorted crystal. Other minima weren't looked for, and one may be lower.", "The supercell may have ended in another state of the 5f electrons than the perfect crystal, which would shift this energy.", "The remaining notes are on the crystal's structure and ground state.", "The crystal's relaxation moved far from the starting structure.", "The ground state's moments on plutonium are the spins alone, without the orbital moments that spin–orbit coupling brings. The real moments on plutonium, and their order, may be quite different, or they may vanish.", "The magnetic order is undecided, since the lowest states are too close to rank with confidence.", "The gap depends on the order: in r²SCAN+rVV10 and on the same k-points, another state, with a net moment of 4.0 μB per formula unit, has a gap that is 0.30 eV narrower.", "In its magnetic order, a distortion strains the crystal by up to 1.6% and shifts atoms by up to 0.08 Å, which is averaged out in the structure that is given."]}, "run_times": {"this_property": ["The learned potential PET-OMat, relaxations of a supercell with a vacancy (65 atoms, 1 defect position): 77 s on 16 vCPUs (Intel Xeon).", "r²SCAN+rVV10 relaxation in a fixed cell (65 atoms, 8 k-points, spin-polarised, 6 steps): 16 min on 16 vCPUs (Intel Xeon).", "r²SCAN+rVV10 relaxation in a fixed cell (66 atoms, 8 k-points, spin-polarised, 7 steps): 16 min on 32 vCPUs (Intel Xeon).", "r²SCAN+rVV10 single point, 4 runs (spin-polarised): from 50 s (22 atoms, 48 k-points) to 13 min (65 atoms, 16 k-points) on 16 vCPUs (Intel Xeon), summing to 28 min.", "r²SCAN+rVV10 single point (22 atoms, 24 k-points, spin-polarised): 1.8 min on 4 vCPUs (Intel Xeon).", "r²SCAN+rVV10 relaxation in a fixed cell, with its SCF unconverged (66 atoms, 8 k-points, spin-polarised): 6.2 min on 16 vCPUs (AMD EPYC).", "Together these used 23 vCPU-hours.", "Its runs, timed or not, include those on the perfect crystal, but not any shared ones behind its element's energy."]}}